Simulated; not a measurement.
{"formula": "La2TiO5", "space_group": "Pnma", "property": "refractive index and optical absorption", "method": {"name": "r²SCAN by independent particles, moved to HSE06's gap, without excitons, local fields, phonons or spin–orbit coupling", "program": "dft", "known_error": "In our tests on 54 crystals with direct gaps over 1.2 eV, it missed the refractive index measured below the gap by 3% on average, while Abbe numbers were about a quarter too high, and absorption near the edge was often only half the measured."}, "notes": ["r²SCAN misplaces the f levels of La, so the transitions from or to them are unreliable.", "The onsets share the error of HSE06's gap. In our tests on 35 oxides of early transition metals to which it gave over 4 eV, HSE06's gap was always wider than the measured one, mostly an edge of absorption, by 1.0 eV on average.", "The remaining notes are on the crystal's structure and ground state.", "In a wide-gap oxide of Ti, V, Nb, Ta, Mo or W, the gap in r²SCAN is typically 0 to 15% below the measured edge of absorption, by our tests."], "structure": {"cell": {"a": 11.037, "b": 3.929, "c": 11.432}, "sites": [["La", "4c", 0.096, 0.25, 0.2157], ["La", "4c", 0.1364, 0.25, 0.5607], ["Ti", "4c", 0.1934, 0.25, 0.8722], ["O", "4c", 0.0384, 0.25, 0.83], ["O", "4c", 0.2264, 0.25, 0.0337], ["O", "4c", 0.2618, 0.25, 0.3758], ["O", "4c", 0.281, 0.25, 0.7298], ["O", "4c", 0.4915, 0.25, 0.102]], "relaxed_in": "r²SCAN", "starting_structure": "a measured one from the Crystallography Open Database"}, "values": {"refractive_index_at_long_wavelengths": 1.99, "electronic_permittivity": 3.98, "refractive_index_at_589_nm": 2.04, "refractive_index_at_589_nm_by_polarisation": {"along a": 2.03, "along b": 2.04, "along c": 2.04}, "birefringence_at_long_wavelengths": 0.005, "birefringence_at_589_nm": 0.007, "abbe_number": 35, "onset_of_direct_absorption_at_1_per_μm_eV": 5.3, "onset_above_band_gap_eV": 0.17, "onset_of_direct_absorption_at_10_per_μm_eV": 5.47, "direct_absorption_at_589_nm_per_μm": 0, "efficiency_of_an_ideal_solar_cell_0.5_μm_thick_by_direct_absorption_percent": 0.0}, "ground_state": {"method": "r²SCAN", "program": "dft", "energy_above_hull_meV_per_atom": 0, "magnetic_order": "none"}, "notes_on_the_results": {"notes": ["Every transition is moved up by 1.26 eV, which makes the least direct gap 5.26 eV, as in HSE06. The band gap in HSE06 is 5.12 eV, and without phonons nothing is absorbed between the two.", "The transition across r²SCAN's least direct gap, at Γ, is weak: its Kane energy 2|p|²/m is 0.67 eV, as a mean over polarisations (0.00 along a, 0.00 along b and 2.0 along c). That is summed over the 2 transitions within about 0.03 eV of the lowest. The first transition at that point whose mean Kane energy is 1 eV or more lies 0.28 eV higher.", "Some polarisation reaches 1 per μm at 5.28 eV, and at 5.40 eV all of them do, a spread of 0.12 eV. By axis, it is first reached at 5.40 eV along a, 5.37 eV along b and 5.28 eV along c.", "Up to 12 eV, the mean ε₂, smoothed, has peaks of 2.5 at 5.6 eV, 5.6 at 7.8 eV and 5.8 at 9.0 eV."]}, "run_times": {"this_property": ["HSE06 single point with band energies (32 atoms, 12 k-points, bands at 2 k-points): 3.1 min on 16 vCPUs (AMD EPYC).", "r²SCAN single point with independent-particle optics (32 atoms, 32 k-points, 219 empty bands): 12 min on 16 vCPUs (Intel Xeon).", "r²SCAN single point with independent-particle optics (32 atoms, 32 k-points, 1 k-point for the optics, 174 empty bands): 56 s on 4 vCPUs (AMD EPYC).", "Together these used 4.2 vCPU-hours."]}}